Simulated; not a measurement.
{"formula": "Hf3Te2", "space_group": "I4/mmm", "property": "dilute substitutional solute", "of": {"solute": "Sc"}, "method": {"name": "r²SCAN+rVV10 supercell, relaxed in a fixed cell and corrected for its strain", "program": "dft", "known_error": "In pure non-magnetic metals, plain r²SCAN missed 22 measured heats of solution by 0.13 eV on average and up to 0.5, 32 changes of volume by 0.6 Å³ and up to 3.8, with transition metals' the worst, and 18 bindings with a vacancy by 0.07 eV and up to 0.2, and all three heats at saturation were 0.3 to 0.7 eV too high; no compound was checked."}, "notes": ["One atom of Sc took the place of one of Hf or Te in a supercell of 50 atoms that repeats every 10.8 Å, and the atoms were relaxed in the fixed cell. Each of three unlike sites was calculated.", "An element's sites are numbered in the order in which the structure lists them.", "The values leave out spin–orbit coupling."], "structure": {"cell": {"a": 3.683, "c": 18.253}, "sites": [["Hf", "2a", 0, 0, 0], ["Hf", "4e", 0, 0, 0.4064], ["Te", "4e", 0, 0, 0.1657]], "relaxed_in": "r²SCAN+rVV10", "starting_structure": "a calculated one from the Materials Project"}, "values": {"replaces": "Hf", "site": ["Hf", "4e", 0, 0, 0.4064], "heat_of_solution_from_its_element_eV": -0.66, "chemical_potential_of_the_replaced_atom_for_that_heat_from_its_element_eV": -0.29, "heat_of_solution_at_saturation_eV": 0.68, "change_of_volume_Å3_per_solute_atom": 2.9}, "ground_state": {"method": "r²SCAN+rVV10", "program": "dft", "energy_above_hull_meV_per_atom": 0, "magnetic_order": "none"}, "notes_on_the_results": {"notes": ["Its heat of solution on Hf2 is −0.66 eV, counted from hcp Sc (space group P6_3/mmc, ferromagnetic in r²SCAN+rVV10, unlike the real metal; the moments lower that metal by about 40 meV per Sc atom), so dissolving it gives off heat. That is for the growth of the host that favours the solute most, with a chemical potential, counted from the element at 0 K, of −0.29 eV for Hf, in equilibrium with solid Hf₅Te₈ (structure by analogy). The heat would be −0.11 eV on Hf1 and 0.99 eV on Te, in the growth that favours each. So those differences needn't be site preferences. The Sc prefers the site of Hf2 to that of Te by 2.09 eV where the host is grown poorest in Hf, and the site of Hf2 to that of Te by 1.36 eV where it is poorest in Te. At saturation the heat on Hf2 is 0.68 eV, with chemical potentials, counted from the elements at 0 K, of −1.05 eV for Sc and 0.00 eV for Hf, in equilibrium with elemental Hf and solid Sc₅Te₆ (structure by analogy). That heat depends on how stable solid Sc₅Te₆ really is, for which only a predicted structure was used. The higher the heat at saturation, the less dissolves.", "With the Sc on Hf2, relaxing moves the nearest atoms: 4 Te by 0.02 Å outwards; 5 Hf by 0.02 Å outwards. The Sc ends 0.07 Å off the site, and as nearest neighbours has 4 Te at 2.91 Å and 5 Hf at 3.17 to 3.51 Å. By the cell's stress and the host's bulk modulus, each atom of Sc would swell the crystal by 2.9 Å³, or 12% of a mean atom's volume. The Sc has next to no moment.", "On Hf1 the Sc would change the volume by +2.0 Å³, has next to no moment, and has 2 Te at 2.99 Å and 8 Hf at 3.13 Å. On Te it would change the volume by −4.4 Å³, ends 0.65 Å off the site, has a moment of 0.52 μB, and has 4 Hf at 2.96 to 3.32 Å and 3 Te at 3.23 to 3.34 Å.", "No site between the atoms was calculated. Each cell was relaxed again after the Sc had been pushed 0.3 Å off its place, so that no symmetry could hold it. That gained no more than 0.02 eV. A lower form may still have been missed. Zero-point motion and the entropy of vibrations are left out."]}, "run_times": {"this_property": ["Choice of a supercell: 2 s on 16 vCPUs (AMD EPYC).", "r²SCAN+rVV10 single point (5 atoms, 1,200 k-points): 72 s on 4 vCPUs (AMD EPYC).", "r²SCAN+rVV10 single point, 2 runs (5 atoms, 1,200 k-points): 36 to 77 s each on 4 vCPUs (AMD EPYC).", "r²SCAN+rVV10 single point, 5 runs (50 atoms): from 97 s (18 k-points, spin-polarised) to 5.6 min (120 k-points) on 16 vCPUs (AMD EPYC), summing to 18 min.", "r²SCAN+rVV10 single point (50 atoms, 120 k-points, spin-polarised): 10 min on 32 vCPUs (Intel Xeon).", "r²SCAN+rVV10 relaxation in a fixed cell, 10 runs (50 atoms, 18 k-points): from 48 s (3 steps) to 6.7 min (spin-polarised, 7 steps) on 16 vCPUs, summing to 31 min.", "Together these used 19 vCPU-hours.", "Its runs, timed or not, include those on the perfect crystal, but not any shared ones behind its elements' energies and its competing phases."]}}